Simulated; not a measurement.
{"formula": "SrAg4Sn", "space_group": "F-43m", "property": "Bader charges", "method": {"name": "r²SCAN, with Bader's analysis of the density", "program": "our DFT code", "known_error": "In our tests on over 100 crystals, our DFT code's and VASP's mean charges of an element differed by 0.01 e in the median, and by about 0.3 e at most, in perchlorates, where our DFT code's match a calculation with all the electrons."}, "notes": ["A Bader charge is not an oxidation state: in a salt it's usually smaller, and in an alloy it also counts how the atoms share the space.", "Our own script averages the atoms' charges, and gives any maximum of the density on a bond between two like atoms of a non-metal or metalloid to those atoms.", "The values leave out spin–orbit coupling.", "The remaining notes are on the crystal's structure and ground state.", "In an intermetallic compound, boride, carbide or silicide of a transition metal, the gap in r²SCAN can be too wide as well as too narrow."], "structure": {"cell": {"a": 8.018}, "sites": [["Sr", "4a", 0, 0, 0], ["Ag", "16e", 0.6251, 0.6251, 0.6251], ["Sn", "4c", 0.25, 0.25, 0.25]], "relaxed_in": "r²SCAN", "starting_structure": "a calculated one from the Alexandria database"}, "values": {"mean_charges_e": {"Sr": 1.37, "Ag": -0.25, "Sn": -0.36}, "mean_basin_volumes_Å3": {"Sr": 18.1, "Ag": 20.4, "Sn": 29.3}}, "ground_state": {"method": "r²SCAN", "program": "our DFT code", "energy_above_hull_meV_per_atom": 54, "magnetic_order": "none"}, "run_times": {"this_property": ["Our DFT code, r²SCAN single point with Bader charges (6 atoms, 7×7×7 k-mesh): 8 s on 4 vCPUs (AMD EPYC)."]}}